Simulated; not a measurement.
{"formula": "CoFeGe2O6", "space_group": "C2/c", "property": "lattice thermal conductivity", "of": {"temperature_K": 300}, "method": {"name": "the phonons' Boltzmann equation with three-phonon, four-phonon and isotope scattering but none by spins, and wave-like tunnelling between branches, on forces from r²SCAN+U", "program": "The DFT code, phono3py 4.13 and FourPhonon 1.3, with our own scripts for the force constants", "known_error": "In our test of r²SCAN near 300 K on 44 crystals that are bonded in three dimensions, it lay typically 13% above single crystals' measured values and 50% above polycrystals', and one in ten was off by a factor of 2. None of those was a metal or a magnet, or held hydrogen."}, "notes": ["The crystal is taken as perfectly ordered, and any mixing of its elements on one kind of site, as in a solid solution, would usually lower the conductivity, and greatly if their masses differ widely.", "The conductivity is a mean over directions, for the perfect lattice as it is at 0 K, whether or not that survives to this temperature.", "The force constants were fitted to the forces in 36 randomly displaced supercells, with Born charges found by perturbation theory with PBEsol+U, on the crystal as relaxed in that, with a U of 3.32 eV on Co and 3.5 eV on Fe.", "The forces are those of the antiferromagnetic state that was calculated, at 0 K. Heat that the spins carry is left out, and so is their scattering of phonons. That scattering would lower the lattice's part, above all where the spins are disordered. In our test at 300 K, MnF₂, MnO and MnTe, and NiO and Fe₂O₃ with a U, came out at 0.7 to 1.4 times their measured conductivities, but Cr₂O₃ at 3.4 times.", "The strongest bonds set the cubic forces' share, which says little of a loosely held atom.", "The carriers' medians are weighted by the heat that each mode carries, and that of the free path needn't be the product of the other two. These medians follow whichever modes still carry the heat, so more scattering can raise them.", "Branches are counted from the lowest at each wavevector.", "The phonons' mesh has 350 wavevectors, and a listed mode's share of the heat is that of all its equivalent wavevectors together. The modes nearest Γ also stand for the longer waves that the mesh misses, so their shares, and those of the lowest frequencies, depend on the mesh.", "Tunnelling between branches is in the conductivity, and is left out of the shares of the heat and of the medians.", "The heat capacity and the diffusivity too are the vibrations' alone.", "Wavevectors q are in the reciprocal axes of the conventional cell.", "The remaining notes are on the crystal's structure and ground state.", "In our tests on oxides, the gap in r²SCAN with a U missed measured ones by 0.5 eV on average, and was about as often too wide as too narrow.", "r²SCAN+U can choose the wrong magnetic order, or give one to a crystal that really has none."], "structure": {"cell": {"a": 9.689, "b": 9.121, "c": 5.178, "beta": 100.49}, "sites": [["Co", "4e", 0, 0.2286, 0.25], ["Fe", "4e", 0, 0.5904, 0.25], ["Ge", "8f", 0.1976, 0.0937, 0.7855], ["O", "8f", 0.1156, 0.2413, 0.6168], ["O", "8f", 0.1194, 0.4071, 0.1411], ["O", "8f", 0.1393, 0.0671, 0.0937]], "relaxed_in": "r²SCAN+U (U = 2.3 eV on Co and 2.5 eV on Fe)", "starting_structure": "a calculated one from the Alexandria database"}, "values": {"conductivity_W_per_m_K": 8.1, "conductivity_by_axis_W_per_m_K": {"a": 6.8, "b": 6.6, "c": 10}, "principal_conductivities_W_per_m_K": [6.5, 6.6, 11], "isotopically_pure_conductivity_W_per_m_K": 8.1, "conductivity_in_100_nm_grains_W_per_m_K": 5.1, "conductivity_by_axis_within_one_100_nm_grain_W_per_m_K": {"a": 4.5, "b": 4.1, "c": 6.5}, "frequency_below_which_heat_is_carried_in_100_nm_grains_cm-1": {"50%": 86, "90%": 226}, "percent_of_heat_by_the_lowest_three_branches_in_100_nm_grains": 65, "lattice_thermal_diffusivity_mm2_per_s": 2.9, "isochoric_heat_capacity_MJ_per_m3_K": 2.75, "heat_carriers": {"median_free_path_nm": 51, "median_speed_km_per_s": 3.2, "median_lifetime_ps": 13, "percent_of_heat_capacity_that_carries_half_the_heat": 0.67}, "frequency_below_which_heat_is_carried_cm-1": {"50%": 66, "90%": 188}, "percent_of_heat_by_frequency_cm-1": {"0 to 50": 33, "50 to 75": 23, "75 to 100": 19, "100 to 125": 6, "125 to 150": 4, "150 to 175": 3, "175 to 200": 3, "200 to 225": 2, "225 to 250": 1, "over 250": 5}, "percent_of_heat_by_branch": {"1": 20, "2": 33, "3": 24, "4": 3, "5": 2, "6": 1, "7 to 60": 17}, "modes_that_carry_the_most_heat": [{"branch": 3, "at": "q = (0, 0, 1/7)", "equivalent_wavevectors": 2, "frequency_cm-1": 64, "speed_km_per_s": 6.7, "lifetime_ps": 27, "percent_of_heat": 3.7}, {"branch": 2, "at": "q = (0, 1/5, 0)", "equivalent_wavevectors": 2, "frequency_cm-1": 27, "speed_km_per_s": 3.6, "lifetime_ps": 120, "percent_of_heat": 3.6}, {"branch": 3, "at": "q = (1/5, 0, 0)", "equivalent_wavevectors": 2, "frequency_cm-1": 47, "speed_km_per_s": 6.5, "lifetime_ps": 39, "percent_of_heat": 3.5}, {"branch": 3, "at": "q = (0, 1/5, 1/7)", "equivalent_wavevectors": 4, "frequency_cm-1": 79, "speed_km_per_s": 6.3, "lifetime_ps": 17, "percent_of_heat": 3.0}, {"branch": 2, "at": "q = (0, 0, 1/7)", "equivalent_wavevectors": 2, "frequency_cm-1": 35, "speed_km_per_s": 3.7, "lifetime_ps": 69, "percent_of_heat": 2.8}, {"branch": 3, "at": "q = (0, 1/5, 0)", "equivalent_wavevectors": 2, "frequency_cm-1": 44, "speed_km_per_s": 5.9, "lifetime_ps": 33, "percent_of_heat": 2.6}, {"branch": 2, "at": "q = (0, 1/5, 1/7)", "equivalent_wavevectors": 4, "frequency_cm-1": 40, "speed_km_per_s": 3.4, "lifetime_ps": 44, "percent_of_heat": 2.3}, {"branch": 3, "at": "q = (1/5, 1/5, 0)", "equivalent_wavevectors": 4, "frequency_cm-1": 63, "speed_km_per_s": 6.0, "lifetime_ps": 13, "percent_of_heat": 1.9}], "heat_capacity_weighted_anharmonic_linewidth_percent_of_frequency": 1.6, "cubic_forces_at_classical_thermal_displacements_percent_of_harmonic": 16, "four_phonon_percent_of_heat_carrying_phonons_scattering": 4, "tunnelling_percent_of_conductivity": 6}, "ground_state": {"method": "r²SCAN+U", "program": "dft", "energy_above_hull_meV_per_atom": 14, "magnetic_order": "antiferromagnetic"}, "notes_on_the_results": {"notes": ["The direction of the lowest principal value lies 17° from a.", "The conductivity would be 4% higher without four-phonon scattering, and unchanged in the relaxation-time approximation.", "Our own correction for the longest sound waves, which phono3py's mesh samples poorly, gives 16% of the conductivity.", "The grains' walls are taken to scatter every phonon. The conductivity in grains includes 0.45 W/(m K) of tunnelling, which was calculated again with the walls' scattering added to the modes' widths. The values by axis within one grain include tunnelling.", "Tunnelling isn't calculated again for the mean values without four-phonon scattering and with one isotope of each element, but is held at 0.45 W/(m K).", "By the fitted force constants, the lowest optical mode at Γ is 102 cm⁻¹, with 51% of its kinetic energy on Ge, 23% on Co, 16% on O and 10% on Fe; and the lowest mode of the waves that double the cell, at q = (1/2, 1/2, 0), is 71 cm⁻¹, with 42% of its kinetic energy on Ge, 21% on O, 20% on Fe and 17% on Co. A mode can be low because its atoms are heavy, so these shares needn't show which atom is held most loosely.", "A separate calculation of its harmonic spectrum, by frozen waves, found no imaginary mode at its own wavevectors."]}, "run_times": {"this_property": ["Drawing of randomly displaced supercells: 4 s on 4 vCPUs (AMD EPYC).", "r²SCAN+U single point, 40 runs (spin-polarised): from 3.6 min (160 atoms, 4 k-points) to 68 min (200 atoms, 9 k-points) on 16 vCPUs, summing to 10 h.", "PBEsol+U single point, 4 runs (40 atoms, spin-polarised): from 15 s (24 k-points) to 55 s (84 k-points) on 16 vCPUs (Intel Xeon), summing to 2.2 min.", "PBEsol+U search for the lowest filling of the orbitals (40 atoms, 6 k-points, spin-polarised, light settings): 9.4 min on 4 vCPUs (Intel Xeon).", "PBEsol+U relaxation (40 atoms, 54 k-points, spin-polarised, 6 steps): 90 s on 16 vCPUs (Intel Xeon).", "PBEsol+U single point with band energies, 2 runs (40 atoms, 84 k-points, spin-polarised): 32 s (bands at 21 k-points) and 96 s (bands at 124 k-points) on 16 vCPUs (Intel Xeon).", "PBEsol+U DFPT permittivity and Born charges with their ground state (40 atoms, 54 k-points, 96-point k-mesh for the field's response in a reduced basis, spin-polarised): 18 min on 32 vCPUs (Intel Xeon).", "phono3py and FourPhonon, phonon Boltzmann transport with three-phonon scattering and randomly sampled four-phonon processes, after a fit of force constants to given forces (20 atoms, 350 three-phonon q-points): 6.4 min on 16 vCPUs (Intel Xeon).", "Together these used 181 vCPU-hours."]}}